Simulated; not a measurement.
{"formula": "CaAgBi", "space_group": "P6_3/mmc", "property": "optical response and colour of a metal", "method": {"name": "r²SCAN+rVV10", "program": "dft", "known_error": "In our tests on 21 metals, its reflectance near 633 nm missed the measured one by 4 percentage points in the median, but by 19 to 28 in copper, TiN and AuAl₂, and in an earlier test by 38 in VN."}, "notes": ["The spectrum is that of independent particles, without local fields or spin–orbit coupling. The free electrons' damping isn't calculated, but taken as 0.1 eV. The transitions between bands are smeared by 0.1 eV, and their lifetimes, which would smooth peaks and dips, are left out.", "A reflectance is a flat surface's at normal incidence, and the colour is that of its mirror reflection in daylight. They and ε are means over polarisations. The film is free-standing and has that mean ε, and the sunlight is AM1.5G. The sphere is far smaller than the wavelength, and a value for a range is a mean over photon energy.", "r²SCAN+rVV10 puts the filled d bands of Ag too high, so any transitions from them begin too low, in a true metal by some tenths of an eV.", "The remaining notes are on the crystal's structure and ground state.", "A real form can lie above another if it is made at high pressure or temperature. DFT can also misrank two forms, as r²SCAN puts rutile above anatase, and hcp Co above bcc."], "caution": "Some of these results are doubtful; see the notes after them.", "values": {"unscreened_plasma_energy_of_free_electrons_eV": null, "polarisation_of_plasmon_and_onset": "none, as they are those of the mean ε", "lowest_plasmon_eV": null, "interband_onset_eV": null, "reflectance_percent": {"450 nm": 60, "550 nm": 59, "633 nm": 54, "650 nm": 52}, "permittivity_at_633_nm": {"ε1": 35, "ε2": 24}, "interband_ε2": {"0.5 eV": 5.7, "0.75 eV": 6.4, "1 eV": 7.3, "1.25 eV": 7.8, "1.5 eV": 7.0, "2 eV": 30, "3 eV": 14, "5 eV": 5.1}, "colour_CIELAB": {"L*": 81, "a*": -3, "b*": -1, "C*": 3}, "sunlight_absorbed_by_an_opaque_piece_percent": 51, "daylight_through_a_10_nm_film_percent": 12, "width_of_hyperbolic_range_eV": 0.0, "absorption_of_a_small_sphere_in_water_um2_per_um3": {"400 to 700 nm": 10, "700 to 1350 nm": 1.8}, "mean_interband_ε2_from_800_to_2500_nm": 7.0}, "structure": {"cell": {"a": 4.82, "c": 7.96}, "sites": [["Ca", "2a", 0, 0, 0], ["Ag", "2c", "1/3", "2/3", 0.25], ["Bi", "2d", "1/3", "2/3", 0.75]], "relaxed_in": "r²SCAN+rVV10", "starting_structure": "a calculated one from the Materials Project"}, "ground_state": {"method": "r²SCAN+rVV10", "program": "dft", "energy_above_hull_meV_per_atom": 44, "magnetic_order": "none"}, "notes_on_the_results": {"notes": ["In this method it is a semimetal, whose few free carriers depend on how the Fermi level is smeared. Their plasma energy comes out about 0.8 eV (1.0 across c and 0.5 along c), which is too rough to count as a value, and the plasmon gets none either.", "Up to 8 eV, the mean ε₂ of the transitions between bands has a local peak of 35 at 2.2 eV. It is already over 1 at 0.3 eV, the lowest energy that is looked at, so no onset is given.", "At 633 nm, by axis, ε is 25 + 16i across c and 54 + 40i along c. Depending on the polarisation, it reflects 49% across c and 63% along c, a contrast of 13 points by the unrounded values.", "The absorption of a small sphere of it in water has no strong, clear peak between 0.5 and 5 eV, but rises to 80 μm² per μm³ by 5 eV. The sphere's plasmon needs ε₁ near −3.5 and a small ε₂.", "From 4.41 eV to 5.65 eV, ε₁ is negative for one polarisation and positive for another, and that is the widest of several such stretches. But to count as hyperbolic it has to be larger in size than ε₂ in both, and no such range is 0.05 eV wide. Within that stretch it comes nearest at 5.12 eV, where ε is −3.5 + 5.4i across c and 2.0 + 4.4i along c.", "The remaining notes are on the crystal's structure and ground state.", "The crystal lies 44 meV per atom above another structure of this formula, one from the Materials Project in space group P6_3mc.", "The ground state's bands, in r²SCAN+rVV10, touch or overlap only slightly, and that functional can close a real gap.", "Spin–orbit coupling takes the ground state's density of states at the Fermi level from 0.04 to 0.08 per eV per atom."]}, "run_times": {"this_property": ["r²SCAN+rVV10 single point with independent-particle optics (6 atoms, 486 k-points, 55 empty bands): 11 min on 4 vCPUs (AMD EPYC)."]}}